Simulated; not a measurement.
{"formula": "CsRbSn2As2", "space_group": "P3m1", "property": "refractive index and optical absorption", "method": {"name": "r²SCAN+rVV10 by independent particles, moved to HSE06's gap, without excitons, local fields, phonons or spin–orbit coupling", "program": "dft", "known_error": "In our tests on 54 crystals with direct gaps over 1.2 eV, it missed the refractive index measured below the gap by 3% on average, while Abbe numbers were about a quarter too high, and absorption near the edge was often only half the measured."}, "caution": "The crystal's structure or ground state is in some doubt; see the notes after the results.", "structure": {"cell": {"a": 4.174, "c": 13.566}, "sites": [["Cs", "1a", 0, 0, 0], ["Rb", "1b", "1/3", "2/3", 0.5004], ["Sn", "1c", "2/3", "1/3", 0.2284], ["Sn", "1c", "2/3", "1/3", 0.7149], ["As", "1a", 0, 0, 0.324], ["As", "1b", "1/3", "2/3", 0.8103]], "relaxed_in": "r²SCAN+rVV10", "starting_structure": "a calculated one from the Open Quantum Materials Database"}, "values": {"refractive_index_at_long_wavelengths": 3.08, "electronic_permittivity": 9.47, "refractive_index_at_589_nm": 3.78, "refractive_index_at_589_nm_by_polarisation": {"across c": 4.09, "along c": 3.08}, "birefringence_at_long_wavelengths": 0.279, "birefringence_at_589_nm": 1.005, "abbe_number": null, "onset_of_direct_absorption_at_1_per_μm_eV": 0.88, "onset_above_band_gap_eV": 0.16, "onset_of_direct_absorption_at_10_per_μm_eV": 2.08, "direct_absorption_at_589_nm_per_μm": 11, "efficiency_of_an_ideal_solar_cell_0.5_μm_thick_by_direct_absorption_percent": 19.7}, "ground_state": {"method": "r²SCAN+rVV10", "program": "dft", "energy_above_hull_meV_per_atom": 5, "magnetic_order": "none"}, "notes_on_the_results": {"notes": ["Every transition is moved up by 0.14 eV, which makes the least direct gap 0.73 eV, as in HSE06. That is also its band gap, to within 0.02 eV.", "The transition across r²SCAN+rVV10's least direct gap, at Γ, is allowed: its Kane energy 2|p|²/m is 1.52 eV, as a mean over polarisations (0.00 across c and 4.6 along c).", "Some polarisation reaches 1 per μm at 0.74 eV, and at 1.62 eV all of them do, a spread of 0.87 eV. By axis, it is first reached at 1.62 eV across c and 0.74 eV along c.", "Up to 8 eV, the mean ε₂, smoothed by 0.1 eV, has peaks of 18 at 3.4 eV and 12 at 4.4 eV.", "Light of 589 nm lies above the direct gap, so the index there is the real part of a complex one, which we haven't tested and which can change fast with the wavelength. The mean index doesn't rise from 656 nm to 486, where it is 3.68 and 3.58, so it has no Abbe number.", "Sunlight (AM1.5G) offers 59.5 mA/cm² above the band gap of 0.72 eV, of which a film 500 nm thick on a mirror, with no reflection at its front, absorbs 48.6. With only the radiative loss of a perfect absorber with that gap, a film's efficiency would be 19.7%.", "Spin–orbit coupling, which is left out, narrows the band gap by 0.06 eV, but hardly changes the least direct one.", "The onsets share the error of HSE06's gap. In our tests on 27 semiconductors to which it gave under 1 eV, HSE06 missed the measured gap by 0.2 eV on average.", "The remaining notes are on the crystal's structure and ground state.", "At its size, the gap in r²SCAN+rVV10 is typically 20 to 40% too narrow, by our tests, and can be under half the real one."]}, "run_times": {"this_property": ["HSE06 single point with band energies (6 atoms, 98 k-points, bands at 5 k-points): 35 s on 16 vCPUs (Intel Xeon).", "r²SCAN+rVV10 single point with independent-particle optics (6 atoms, 225 k-points, 74 bands, k·p interpolation between the k-points): 31 s on 4 vCPUs (Intel Xeon).", "r²SCAN+rVV10 single point with independent-particle optics (6 atoms, 225 k-points, 1 k-point for the optics, 11 empty bands): 27 s on 4 vCPUs (AMD EPYC).", "Together these used 13 vCPU-minutes."]}}